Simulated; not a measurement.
{"formula": "ZnSe", "space_group": "F-43m", "property": "a dopant's or impurity's charge states, levels and formation energy", "of": {"defect": "Ta on Zn's site"}, "series": ["Guests on Zn's site in ZnSe (F-43m)", "Ta on Zn's site in different crystals"], "results": {"r²SCAN": {"method": {"name": "r²SCAN supercell at one k-point, searched from several starting structures in PBEsol, corrected for its size, and set against HSE06's band edges, with the energies of the states that are stable or nearly so from a larger supercell of 128 atoms", "program": "VASP 6.6.1 for the supercells and the alignment of the band edges, and our DFT code for the host's permittivities, gap in HSE06 and competing phases, with our own scripts for the search, the relaxations and the size correction", "known_error": "As it's run here, against 33 measured levels of 4d and 5d metals on a site (21 in Si or Ge), this method was 0.18 eV off on average, or 14% of the gap (35% at worst), and mostly too high, where guessing mid-gap is 26% off. Any that it didn't find in the gap (5) count as at its edge. That passed our mark. The tests of the method as it's run here weren't blind: the calculation, and our rules for which values count, were refined after results on those cases had been seen, though nothing was fitted to them. Formation energies were checked only for 8 interstitial 3d metals in Si, and were 0.43 eV (16%) from measured ones on average, and mostly too low.", "formation_energies": "They are VASP's, all shifted by under 0.01 eV, which is our DFT code's difference from it on single points at a charge of +1, each with its own elements. That is because VASP's PAW files here are lighter."}, "values": {"host_band_gap_in_HSE06_eV": 2.42, "stable_charges": [3, 2, 1, 0], "further_charges_may_be_stable": true, "transition_levels": [{"charges": "+3/+2", "above_valence_band_eV": 0.48, "below_conduction_band_eV": 1.94}, {"charges": "+2/+1", "above_valence_band_eV": 0.87, "below_conduction_band_eV": 1.55}, {"charges": "+1/0", "above_valence_band_eV": null, "below_conduction_band_eV": null}], "formation_energy_with_fermi_level_at_valence_band_top_eV": {"+3": -0.56, "+2": -0.08, "+1": 0.79, "0": null}, "formation_energy_with_fermi_level_in_mid_gap_eV": 2.0, "growth_for_these_energies": {"favours_the_defect": "most", "chemical_potentials_from_elements_at_0_K_eV": {"Ta": -0.16, "Zn": -0.38}, "in_equilibrium_with": ["solid Ta₃Se₂ (structure by analogy)", "solid ZnTa₄Se₈ (structure by analogy)"]}, "unpaired_electrons": {"+3": 0, "+2": 1, "+1": 2}, "capture_of_a_carrier": {"charge_before": 2, "captures": "electron", "zero_phonon_line_eV": 1.55, "relaxation_energy_eV": 0.29, "mean_phonon_energy_meV": 24, "huang_rhys_factor": 11.8, "classical_barrier_to_nonradiative_capture_eV": 1.41, "emission_peak_if_radiative_eV": 1.27, "emission_width_at_300_K_eV": 0.3}}, "bader_charges": {"method": "Bader's partition of r²SCAN's density in our DFT code, on VASP's structures and spins, in units of e. They are usually much smaller than formal charges.", "by_the_cell's_charge": {"+3": {"guest": 1.92, "atom_that_it_replaces": 0.84, "nearest_neighbours": [{"element": "Se", "count": 4, "mean_charge": -0.8, "in_the_perfect_crystal": -0.84}]}, "+2": {"guest": 1.74, "atom_that_it_replaces": 0.84, "nearest_neighbours": [{"element": "Se", "count": 4, "mean_charge": -0.85, "in_the_perfect_crystal": -0.84}]}, "+1": {"guest": 1.51, "atom_that_it_replaces": 0.84, "nearest_neighbours": [{"element": "Se", "count": 4, "mean_charge": -0.89, "in_the_perfect_crystal": -0.84}]}}}, "second_code": {"method": "Our DFT code repeated the stable states in r²SCAN as single points on VASP's structures and spins, with its own PAW files and its own energies of the elements. It then searched each for a lower electronic state, with the spin free and the atoms held. The structures, the band edges, any change in a larger supercell and any hydrogen-like estimate are taken from the first calculation, so those aren't checked.", "levels_above_valence_band": {"(+3/+2)": {"VASP_eV": 0.48, "dft_eV": 0.48, "difference_as_percent_of_the_gap": -0.1}, "(+2/+1)": {"VASP_eV": 0.87, "dft_eV": 0.88, "difference_as_percent_of_the_gap": 0.6}}, "formation_energy_from_the_elements_in_mid_gap": {"VASP_eV": 2.22, "dft_eV": 2.22, "difference_as_percent": 0.0}, "search_by_charge": {"+3": "It found no state more than 0.05 eV lower.", "+2": "It found no state more than 0.05 eV lower.", "+1": "It found no state more than 0.05 eV lower."}}, "g0w0": {"method": "Our DFT code ran G₀W₀ from r²SCAN, without spin–orbit coupling, on the host's own cell, with a k-mesh of 4×4×4, and on the defect's closed shells, with the supercell's 54 sites and one k-point. A closed shell's quasiparticle gives the level with the atoms held, and our own code corrects that for the cell's size, taking its charge as a point. VASP's energy of the relaxation that follows is added where an electron leaves, and subtracted where one arrives. A level that takes several electrons at once is the mean of its steps. These levels weren't converged in the cell's size or checked against measurements, and a d or f level can depend strongly on the functional from which G₀W₀ starts.", "host's_gap_eV": 2.77, "levels": {"(+3/+2)": {"r²SCAN's_level_as_percent_of_HSE06's_gap": 20, "G₀W₀'s_level_above_its_valence_band_eV": 0.75, "as_percent_of_its_gap": 27, "steps": [{"from_charge": 3, "to_charge": 2, "G₀W₀'s_level_with_the_atoms_held_eV": 0.95, "r²SCAN's_relaxation_energy_eV": 0.24, "change_in_a_larger_supercell_eV": 0.03}]}}}}, "HSE06": {"method": {"name": "HSE06 supercell at one k-point, with the atoms relaxed from where r²SCAN left them after a search in PBEsol, and corrected for its size, with r²SCAN's changes of energy in a larger supercell of 128 atoms", "program": "Our DFT code, after the semilocal runs in VASP 6.6.1, with our own scripts for the search, the relaxations and the size correction", "known_error": "As it's run here, against 33 measured levels of 4d and 5d metals on a site (21 in Si or Ge), this method was 0.12 eV off on average, or 10% of the gap (32% at worst), and mostly too high, where guessing mid-gap is 26% off. Any that it didn't find in the gap (6) count as at its edge. That passed our mark. The tests of the method as it's run here weren't blind: the calculation, and our rules for which values count, were refined after results on those cases had been seen, though nothing was fitted to them."}, "values": {"host_band_gap_eV": 2.42, "stable_charges": [3, 2, 1, 0], "further_charges_may_be_stable": true, "transition_levels": [{"charges": "+3/+2", "above_valence_band_eV": 0.42, "below_conduction_band_eV": 2.0}, {"charges": "+2/+1", "above_valence_band_eV": 0.86, "below_conduction_band_eV": 1.56}, {"charges": "+1/0", "above_valence_band_eV": null, "below_conduction_band_eV": null}], "capture_of_a_carrier": {"charge_before": 2, "captures": "electron", "zero_phonon_line_eV": 1.56, "relaxation_energy_eV": 0.28, "mean_phonon_energy_meV": 25, "huang_rhys_factor": 11.6, "classical_barrier_to_nonradiative_capture_eV": 1.43, "emission_peak_if_radiative_eV": 1.28, "emission_width_at_300_K_eV": 0.3}}}, "DD-RSH-CAM": {"method": {"name": "DD-RSH-CAM supercell at one k-point, with the atoms relaxed from where r²SCAN left them after a search in PBEsol, and corrected for its size, with r²SCAN's changes of energy in a larger supercell of 128 atoms", "program": "Our DFT code, after the semilocal runs in VASP 6.6.1, with our own scripts for the search, the relaxations and the size correction", "known_error": "As it's run here, against 31 measured levels of 4d and 5d metals on a site (21 in Si or Ge), this method was 0.17 eV off on average, or 13% of the gap (32% at worst), and mostly too high, where guessing mid-gap is 25% off. Any that it didn't find in the gap (6) count as at its edge. That passed our mark. It gave no value for 2 more. The tests of the method as it's run here weren't blind: the calculation, and our rules for which values count, were refined after results on those cases had been seen, though nothing was fitted to them."}, "values": {"host_band_gap_eV": 3.08, "stable_charges": [3, 2, 1, 0], "transition_levels": [{"charges": "+3/+2", "above_valence_band_eV": 0.58, "below_conduction_band_eV": 2.5}, {"charges": "+2/+1", "above_valence_band_eV": 1.08, "below_conduction_band_eV": 2.0}, {"charges": "+1/0", "above_valence_band_eV": 2.76, "below_conduction_band_eV": 0.32}]}}}, "formation_energy_from_the_elements_in_mid_gap": {"about": "The guest comes from its element at 0 K, and any atom that it replaces returns to its own, so no compound limits their chemical potentials. The Fermi level is in the middle of HSE06's gap, and each method has its own lowest charge there. The elements have r²SCAN's structures and magnetic orders in each method, but for weak moments and moves worth under 0.05 eV, and any change that r²SCAN found in a larger supercell is added in each. Unless it's noted otherwise, the r²SCAN and rev-vdW-DF2 values are VASP's, shifted by our DFT code's difference from it on single points in r²SCAN. The HSE06 value comes from the same code and supercells as its levels, with no dispersion forces. The rev-vdW-DF2 value comes from single points in VASP on r²SCAN's structures and spins, at each charge within 0.5 eV of the lowest in r²SCAN. HSE06's and rev-vdW-DF2's formation energies haven't been checked against measurements.", "r²SCAN": {"program": "VASP, shifted towards our DFT code", "charge": 1, "energy_eV": 2.22}, "HSE06": {"no_value": "It isn't settled in this method."}, "rev-vdW-DF2": {"program": "VASP, shifted towards our DFT code", "charge": 1, "energy_eV": 2.61}, "agreement": {"on_the_sign": "they agree", "spread_eV": 0.39, "spread_as_percent_of_the_mean_size": 16}}, "explaining_quantities": {"about": "These are for the first supercell, and the charges that came out stable, except those whose energy is only an estimate. Each functional relaxes from the last one's structure, and stops once it's predicted to gain under 8 meV more (16 in r²SCAN, after its first step), so distances may be a few hundredths of an Å off its own minimum, or still the last one's. One k-point can split bonds that should be equal, by as much as 6% for a soft centre in a narrow gap, and so a splitting of that size doesn't show a real distortion. A guest's move off its site may be false too. Orbitals are Kohn–Sham ones at the supercell's one k-point, which misses the band edges, and count from that functional's own valence-band top with no correction for the cell's charge, so they aren't transition levels. The nearest atoms needn't all be bonded.", "host_band_edges_on_r²SCAN's_structure_with_the_mean_potentials_aligned": {"r²SCAN": {"valence_band_top_eV": 0.0, "conduction_band_bottom_eV": 1.86}, "HSE06": {"valence_band_top_eV": -0.34, "conduction_band_bottom_eV": 2.08}}, "host_static_permittivity_in_r²SCAN_principal_values": [9.5, 9.5, 9.5], "r²SCAN": {"moments_and_shares": "within VASP's atomic spheres", "nearest_atoms_of_the_replaced_atom_Å": {"Se": [2.45, 2.45, 2.46, 2.46]}, "by_charge": {"+3": {"no_atom_moved_in_this_functional": true, "nearest_atoms_Å": {"Se": [2.42, 2.42, 2.44, 2.44]}, "guest_off_its_site_Å": 0.07, "largest_move_of_a_host_atom_Å": 0.19, "the_cell's_moment_μB": 0, "highest_filled_orbital": {"eV": -0.24, "percent_on_the_guest": 1}, "lowest_empty_orbital": {"eV": 1.06, "percent_on_the_guest": 69}}, "+2": {"no_atom_moved_in_this_functional": true, "nearest_atoms_Å": {"Se": [2.46, 2.47, 2.47, 2.47]}, "guest_off_its_site_Å": 0.06, "largest_move_of_a_host_atom_Å": 0.13, "the_cell's_moment_μB": 1, "moment_on_the_guest_μB": 0.68, "highest_filled_orbital": {"eV": 0.7, "percent_on_the_guest": 67}, "lowest_empty_orbital": {"eV": 1.15, "percent_on_the_guest": 70}}, "+1": {"nearest_atoms_Å": {"Se": [2.54, 2.54, 2.54, 2.54]}, "guest_off_its_site_Å": 0.04, "largest_move_of_a_host_atom_Å": 0.1, "the_cell's_moment_μB": 2, "moment_on_the_guest_μB": 1.31, "highest_filled_orbital": {"eV": 0.93, "percent_on_the_guest": 71}, "lowest_empty_orbital": {"eV": 2.38, "percent_on_the_guest": 61}}}}, "HSE06": {"moments_and_shares": "Hirshfeld's and Voronoi's, in our DFT code", "nearest_atoms_of_the_replaced_atom_Å": {"Se": [2.45, 2.45, 2.46, 2.46]}, "by_charge": {"+3": {"nearest_atoms_Å": {"Se": [2.41, 2.41, 2.43, 2.43]}, "guest_off_its_site_Å": 0.06, "largest_move_of_a_host_atom_Å": 0.2, "the_cell's_moment_μB": 0, "highest_filled_orbital": {"eV": -0.28, "percent_on_the_guest": 1}, "lowest_empty_orbital": {"eV": 1.7, "percent_on_the_guest": 54}}, "+2": {"no_atom_moved_in_this_functional": true, "nearest_atoms_Å": {"Se": [2.46, 2.47, 2.47, 2.47]}, "guest_off_its_site_Å": 0.06, "largest_move_of_a_host_atom_Å": 0.13, "the_cell's_moment_μB": 1, "moment_on_the_guest_μB": 0.77, "highest_filled_orbital": {"eV": 0.59, "percent_on_the_guest": 53}, "lowest_empty_orbital": {"eV": 1.8, "percent_on_the_guest": 57}}, "+1": {"nearest_atoms_Å": {"Se": [2.52, 2.52, 2.52, 2.52]}, "guest_off_its_site_Å": 0.04, "largest_move_of_a_host_atom_Å": 0.08, "the_cell's_moment_μB": 2, "moment_on_the_guest_μB": 1.52, "highest_filled_orbital": {"eV": 0.93, "percent_on_the_guest": 58}, "lowest_empty_orbital": {"eV": 2.98, "percent_on_the_guest": 45}}}}, "DD-RSH-CAM": {"moments_and_shares": "Hirshfeld's and Voronoi's, in our DFT code", "nearest_atoms_of_the_replaced_atom_Å": {"Se": [2.45, 2.45, 2.46, 2.46]}, "by_charge": {"+3": {"nearest_atoms_Å": {"Se": [2.4, 2.41, 2.42, 2.42]}, "guest_off_its_site_Å": 0.06, "largest_move_of_a_host_atom_Å": 0.19, "the_cell's_moment_μB": 0, "highest_filled_orbital": {"eV": -0.28, "percent_on_the_guest": 1}, "lowest_empty_orbital": {"eV": 2.12, "percent_on_the_guest": 54}}, "+2": {"nearest_atoms_Å": {"Se": [2.45, 2.45, 2.46, 2.46]}, "guest_off_its_site_Å": 0.05, "largest_move_of_a_host_atom_Å": 0.13, "the_cell's_moment_μB": 1, "moment_on_the_guest_μB": 0.77, "highest_filled_orbital": {"eV": 0.58, "percent_on_the_guest": 51}, "lowest_empty_orbital": {"eV": 2.29, "percent_on_the_guest": 56}}, "+1": {"nearest_atoms_Å": {"Se": [2.52, 2.52, 2.52, 2.52]}, "guest_off_its_site_Å": 0.04, "largest_move_of_a_host_atom_Å": 0.08, "the_cell's_moment_μB": 2, "moment_on_the_guest_μB": 1.54, "highest_filled_orbital": {"eV": 0.88, "percent_on_the_guest": 57}, "lowest_empty_orbital": {"eV": 3.5, "percent_on_the_guest": 45}}, "0": {"nearest_atoms_Å": {"Se": [2.5, 2.56, 2.56, 2.57]}, "guest_off_its_site_Å": 0.32, "largest_move_of_a_host_atom_Å": 0.38, "the_cell's_moment_μB": 3, "moment_on_the_guest_μB": 2.11, "highest_filled_orbital": {"eV": 2.21, "percent_on_the_guest": 50}, "lowest_empty_orbital": {"eV": 3.98, "percent_on_the_guest": 35}}}}}, "structure": {"host": {"relaxed_in": "r²SCAN", "relaxed_by": "our DFT code", "cell": {"a": 5.667}, "sites": [["Zn", "4a", 0, 0, 0], ["Se", "4c", 0.25, 0.25, 0.25]], "starting_structure": "a measured one from the Crystallography Open Database"}, "defect_in_r²SCAN": {"supercell_vectors_Å": [[-8.5, 0.0, 8.5], [0.0, 8.5, 8.5], [-8.5, 8.5, 0.0]], "the_16_nearest_atoms_from_the_guest_by_charge_Å": {"+3": [["Se", -1.37, 1.44, -1.37], ["Se", 1.37, 1.46, 1.36], ["Se", 1.42, -1.35, -1.44], ["Se", -1.45, -1.35, 1.42], ["Zn", 2.91, -2.85, 0.09], ["Zn", 0.09, -2.85, 2.91], ["Zn", -2.93, -2.85, -0.11], ["Zn", -0.11, -2.85, -2.93], ["Zn", 2.91, -0.02, 2.91], ["Zn", -2.94, 0.19, 2.91], ["Zn", 2.92, 0.19, -2.94], ["Zn", -2.94, -0.03, -2.93], ["Zn", 2.92, 3.0, -0.13], ["Zn", -0.13, 3.0, 2.92], ["Zn", 0.1, 3.0, -2.94], ["Zn", -2.95, 3.01, 0.11]], "+2": [["Se", -1.42, 1.46, -1.39], ["Se", 1.41, 1.47, 1.39], ["Se", 1.47, -1.38, -1.42], ["Se", -1.49, -1.38, 1.41], ["Zn", 0.05, -2.83, 2.88], ["Zn", -0.07, -2.83, -2.9], ["Zn", 2.9, -2.84, 0.06], ["Zn", -2.91, -2.84, -0.08], ["Zn", 2.89, 0.0, 2.88], ["Zn", 2.89, 0.13, -2.9], ["Zn", -2.9, 0.14, 2.89], ["Zn", -2.9, 0.0, -2.9], ["Zn", 2.87, 2.95, -0.08], ["Zn", -2.89, 2.94, 0.07], ["Zn", -0.09, 2.96, 2.89], ["Zn", 0.07, 2.96, -2.91]], "+1": [["Se", 1.47, -1.45, -1.48], ["Se", -1.48, -1.45, 1.47], ["Se", 1.46, 1.49, 1.45], ["Se", -1.46, 1.49, -1.46], ["Zn", 2.88, -2.84, 0.04], ["Zn", 0.03, -2.84, 2.88], ["Zn", -0.04, -2.84, -2.88], ["Zn", -2.89, -2.84, -0.04], ["Zn", 2.87, 0.0, 2.87], ["Zn", 2.87, 0.07, -2.88], ["Zn", -2.88, 0.07, 2.87], ["Zn", -2.88, 0.0, -2.88], ["Zn", -0.04, 2.91, 2.87], ["Zn", 2.87, 2.91, -0.05], ["Zn", -2.88, 2.91, 0.04], ["Zn", 0.04, 2.91, -2.88]]}}}, "notes": {"on all the methods": ["Charges from +3 to −3 were calculated, in a supercell of 54 atoms whose images lie 12.0 Å apart. There, at one mean-value k-point, away from Γ, VASP relaxed 83 defect structures with PBEsol, and then, with r²SCAN, the best at each charge that the defect held. A relaxation stops, often at its first step in the second functional, once it is predicted to gain under 4 meV more in the first or 8 meV in the second (16 after its first step), and that gain is counted. One that runs out of steps may have up to 50 meV left. The size correction (after Kumagai and Oba) uses a static permittivity of 9.5. Of the structures in PBEsol, 36 began from random distortions, at charges of +3, +2, +1, 0 and −1. Where PBEsol left other forms near the best there, the lowest few were relaxed in r²SCAN too. Last, ten in PBEsol began from the best structure of a nearby charge. That stage found no clearly lower state that is counted.", "Only the nearest neighbours are listed, so longer bonds may be left out.", "Every value leaves out spin–orbit coupling, which in r²SCAN narrows the host's gap by 0.12 eV (7%). It is strong in the 5d shell of Ta, so any level or spin that involves that shell is less sure.", "The host was relaxed with its symmetry kept. On a coarser k-mesh that both codes took, VASP's gap with the supercell's PAW files differs from our DFT code's in HSE06 by −0.020 eV (−0.8%), and in DD-RSH-CAM by −0.033 eV (−1.1%).", "DD-RSH-CAM's share of exact exchange comes from the electronic permittivity in r²SCAN, and wasn't made self-consistent. Fitted to the screening in the random-phase approximation on r²SCAN's bands, its inverse range is 1.23 Å⁻¹.", "The search can still miss a lower structure. In 91 settled defects of a random sample, twelve further random starting structures at each charge that they held lowered the least energy at some Fermi level by over 0.1 eV in 11, in r²SCAN's first supercell. The median of those falls was 0.4 eV (17% of the gap), and the largest 1.9 eV. Counting unstable charges too, 27 of 424 states fell by over 0.1 eV. This record's values include no such further random structures.", "To scale any error here, 0.1 eV is 4.1% of this crystal's gap in HSE06. The tests and other runs of ours that the methods' notes cite mostly used earlier builds of the programs."], "on r²SCAN": ["Aligned by the mean electrostatic potential, HSE06's valence-band top lies 0.34 eV below r²SCAN's, and its conduction-band bottom 0.22 eV above r²SCAN's, whose gap is 1.86 eV with the supercell's settings. Unless it is said below, a deep level stays put while those edges move, so its depth changes by that edge's shift.", "With r²SCAN, VASP also relaxed the states that are stable or nearly so in a larger supercell, of 128 atoms whose images lie 16.0 Å apart, and corrected them likewise. That changed their energies by −0.01 eV at +3, +0.02 eV at +2, +0.02 eV at +1 and +0.02 eV at 0. The results include those changes, while the structures and the relaxation that follows a capture are the first cell's. Any other charge takes the change of the nearest one that was repeated. Counting from the valence-band top, the first cell alone gave (+3/+2) at 0.45 eV; (+2/+1) at 0.87 eV; (+1/0) not settled.", "The level (+1/0) isn't given: a further electron may well be held like the one before it, but this method can't show how deeply. It isn't known whether the defect can turn negative.", "At a charge of +3, it has 4 Se at 2.43 Å, where Zn had 4 Se at 2.45 Å. At a charge of +2, with one unpaired electron and 85% of the atoms' spin on one Ta, it has 4 Se at 2.47 Å, where Zn had 4 Se at 2.45 Å. At a charge of +1, with two unpaired electrons and 86% of the atoms' spin on one Ta, it has 4 Se at 2.54 Å, where Zn had 4 Se at 2.45 Å.", "At a charge of +2 the defect can capture an electron from the conduction-band bottom, which frees 1.55 eV. The atoms then move, by 2.0 amu^½ Å in mass-weighted distance, and give 0.29 eV to phonons, so the emission peaks at 1.27 eV. Of that relaxation, 0.08 eV is the correction for the cell's size, mostly for the ions' polarisation beyond it. The motion and its forces are only those within the cell. By the forces that set off that motion, the phonons' mean energy is 24 meV, and so the Huang–Rhys factor is 12. That makes the band 0.20 eV wide at half its height in the cold, and 0.30 eV at 300 K. The two states' parabolas cross 1.4 eV up, which is the classical barrier to capture without light. Any error in HSE06's gap passes into these energies. Stiff modes rule the phonons' mean energy, so the Huang–Rhys factor is a lower bound. This isn't the light of a transition within Ta's own d or f shells, which wasn't calculated. In our tests of an earlier version of this method in GaN, emission peaks were 0.15 to 0.9 eV too low, or 4 to 26% of its gap.", "Where Ta has a partly filled d or f shell, its levels are less sure, since r²SCAN misplaces such a shell.", "These further numbers aren't settled. By r²SCAN's own states, at +3, +2, +1, 0, −1, −2 and −3, (+1/0) lies 0.05 eV inside the conduction band.", "These numbers aren't settled, and are only for information. With the Fermi level at the valence-band top, the formation energy came out at 3.19 eV or less at a charge of 0. A bound isn't a run's energy, but that of the next charge with a weakly bound carrier added.", "With the Fermi level at the valence-band top, the formation energy is 6.04 eV at a charge of −1, 8.96 eV at −2 and 12.08 eV at −3. By these runs those charges are never stable, and in a larger cell the defect may not keep them.", "With the Fermi level less than 0.19 eV above the valence-band top its energy is below zero, so it would form until it had pushed the Fermi level back.", "The size correction reaches 1.8 eV in the first supercell, so the energy at a charge of +3 is less sure. HSE06 often makes so wide a gap too narrow, by a few tenths of an eV or, in the widest, by over 2 eV, so levels may lie further from one edge or both than is given, and one just inside the true gap may be missed. The edges' error also passes into the formation energies of charged states, and of those with a shallow or localised carrier.", "The chemical potentials rest on energies at 0 K in r²SCAN, by our DFT code, of the elements, the host and any competing phases, each relaxed within its symmetry and searched for lower magnetic states in small cells. Those phases were picked from lists of known and predicted crystals by earlier calculations and learned potentials' estimates, so one may have been missed. Unmeasured cells that seem to be only the host with a little of the guest weren't counted.", "The potentials depend on a compound of which our lists have no measured structure. If it isn't really so stable, the defect would usually cost less."], "on HSE06": ["Our DFT code then relaxed the perfect cell and eight of the defect's structures in HSE06, on the same lattice. The perfect cell's atoms hardly moved. The valence-band top is the perfect cell's highest level, moved by HSE06's step from its k-point to the true top, and the gap of 2.4 eV is HSE06's by our DFT code.", "At each structure's end our DFT code searched for a lower electronic state, with the net spin free. The atoms were held in that search, so it can miss a state that is lower only once they have moved. For the states that count it found none more than 0.03 eV lower.", "With r²SCAN, VASP also relaxed the states that are stable or nearly so in a larger supercell, of 128 atoms whose images lie 16.0 Å apart, and corrected them likewise. That changed their energies by −0.01 eV at +3, +0.02 eV at +2, +0.02 eV at +1 and +0.02 eV at 0. HSE06 wasn't run in that cell, and its energies at those charges are given the same changes. Any other charge takes the change of the nearest one that was repeated.", "As the Fermi level rises through the gap, the defect's charge goes from +3 to +2, then +1, then 0. (+3/+2) lies 0.42 eV above the valence-band top and 2.00 eV below the conduction-band bottom. (+2/+1) lies 0.86 eV above the valence-band top and 1.56 eV below the conduction-band bottom. (+1/0) isn't settled: at a charge of 0, a further electron may well be held like the one before it, but this method can't show by how much. It isn't known whether the defect can turn negative.", "Counting from the valence-band top, the study from r²SCAN's energies, in the same gap, has (+3/+2) at 0.48 eV; (+2/+1) at 0.87 eV; (+1/0) not settled.", "At a charge of +3, it has 4 Se at 2.42 Å, where Zn had 4 Se at 2.45 Å. At a charge of +2, with one unpaired electron and 76% of the atoms' spin on one Ta, it has 4 Se at 2.47 Å, where Zn had 4 Se at 2.45 Å. At a charge of +1, with two unpaired electrons and 76% of the atoms' spin on one Ta, it has 4 Se at 2.52 Å, where Zn had 4 Se at 2.45 Å.", "The defect's own relaxation in HSE06 gained 0.01 eV at +3, 0.00 eV at +2, 0.02 eV at +1, 0.02 eV at 0, 0.02 eV at −1, 0.04 eV at −2 and 0.04 eV at −3.", "At a charge of +2 the defect can capture an electron from the conduction-band bottom, which frees 1.56 eV. The atoms then move, by 1.9 amu^½ Å in mass-weighted distance, and give 0.28 eV to phonons, so the emission peaks at 1.28 eV. Of that relaxation, 0.08 eV is the correction for the cell's size, mostly for the ions' polarisation beyond it. The motion and its forces are only those within the cell. By the forces that set off that motion, the phonons' mean energy is 25 meV, and so the Huang–Rhys factor is 12. That makes the band 0.20 eV wide at half its height in the cold, and 0.30 eV at 300 K. The two states' parabolas cross 1.4 eV up, which is the classical barrier to capture without light. Any error in HSE06's gap passes into these energies. Stiff modes rule the phonons' mean energy, so the Huang–Rhys factor is a lower bound. This isn't the light of a transition within Ta's own d or f shells, which wasn't calculated. This hybrid's light, as it's calculated here, wasn't checked against measurement.", "Where Ta has a partly filled d or f shell, its levels are less sure, since its starting structures and spins come from semilocal functionals, and a hybrid too can misplace such a shell.", "These further numbers aren't settled. By HSE06's own states, at +3, +2, +1, 0, −1, −2 and −3, (+1/0) lies 0.02 eV inside the conduction band.", "HSE06 often makes so wide a gap too narrow, by a few tenths of an eV or, in the widest, by over 2 eV, so levels may lie further from one edge or both than is given, and one just inside the true gap may be missed."], "on DD-RSH-CAM": ["Our DFT code then relaxed the perfect cell and eight of the defect's structures in DD-RSH-CAM, on the same lattice. The perfect cell's atoms hardly moved. The valence-band top is the perfect cell's highest level, moved by DD-RSH-CAM's step from its k-point to the true top, and the gap of 3.1 eV is DD-RSH-CAM's by our DFT code. DD-RSH-CAM's share of exact exchange falls from 100% at short range to 16% at long range, which is the inverse of the crystal's electronic permittivity, and is half way between at 0.4 Å.", "At each structure's end our DFT code searched for a lower electronic state, with the net spin free. The atoms were held in that search, so it can miss a state that is lower only once they have moved. For the states that count it found none more than 0.03 eV lower.", "With r²SCAN, VASP also relaxed the states that are stable or nearly so in a larger supercell, of 128 atoms whose images lie 16.0 Å apart, and corrected them likewise. That changed their energies by −0.01 eV at +3, +0.02 eV at +2, +0.02 eV at +1 and +0.02 eV at 0. DD-RSH-CAM wasn't run in that cell, and its energies at those charges are given the same changes. Any other charge takes the change of the nearest one that was repeated.", "As the Fermi level rises through the gap, the defect's charge goes from +3 to +2, then +1, then 0. (+3/+2) lies 0.58 eV above the valence-band top and 2.50 eV below the conduction-band bottom. (+2/+1) lies 1.08 eV above the valence-band top and 2.00 eV below the conduction-band bottom. (+1/0) lies 2.76 eV above the valence-band top and 0.32 eV below the conduction-band bottom. No negative state was found to be stable in the gap (though the crossing (0/−1) lies only 0.34 eV inside the conduction band).", "Counting from the valence-band top, the study from r²SCAN's energies, in HSE06's gap of 2.4 eV, has (+3/+2) at 0.48 eV; (+2/+1) at 0.87 eV; (+1/0) not settled. That puts (+3/+2) 1.94 eV and (+2/+1) 1.55 eV below HSE06's conduction-band bottom.", "At a charge of +3, it has 4 Se at 2.42 Å, where Zn had 4 Se at 2.45 Å. At a charge of +2, with one unpaired electron and 77% of the atoms' spin on one Ta, it has 4 Se at 2.45 Å, where Zn had 4 Se at 2.45 Å. At a charge of +1, with two unpaired electrons and 77% of the atoms' spin on one Ta, it has 4 Se at 2.52 Å, where Zn had 4 Se at 2.45 Å. At a charge of 0, with three unpaired electrons and 70% of the atoms' spin on one Ta, it has 4 Se at 2.50 to 2.57 Å, where Zn had 4 Se at 2.45 Å, and lies 0.3 Å off the site.", "The defect's own relaxation in DD-RSH-CAM gained 0.02 eV at +3, 0.00 eV at +2, 0.02 eV at +1, 0.03 eV at 0, 0.05 eV at −1, 0.09 eV at −2 and 0.10 eV at −3.", "At a charge of +2 the defect can capture an electron from the conduction-band bottom, which frees 2.00 eV. Of that relaxation, 0.08 eV is the correction for the cell's size, mostly for the ions' polarisation beyond it. The motion and its forces are only those within the cell. By the forces that set off that motion, the phonons' mean energy is 26 meV, and so the Huang–Rhys factor is 13. That makes the band 0.22 eV wide at half its height in the cold, and 0.32 eV at 300 K. The two states' parabolas cross 2.1 eV up, which is the classical barrier to capture without light. Any error in DD-RSH-CAM's gap passes into these energies. Stiff modes rule the phonons' mean energy, so the Huang–Rhys factor is a lower bound. This isn't the light of a transition within Ta's own d or f shells, which wasn't calculated. This hybrid's light, as it's calculated here, wasn't checked against measurement.", "Where Ta has a partly filled d or f shell, its levels are less sure, since its starting structures and spins come from semilocal functionals, and a hybrid too can misplace such a shell."]}, "run_times": ["HSE06 single point, with a search for lower states, in our DFT code, 2 runs (54 atoms): 165 to 374 s each on 8 vCPUs (AMD EPYC, Intel Xeon).", "HSE06 relaxation, with a search for lower states, in our DFT code, 9 runs (54 atoms): 67 to 1,469 s each on 8 vCPUs (AMD EPYC, Intel Xeon).", "HSE06 band edges of the host in our DFT code (2 atoms): 4 s on 16 vCPUs (AMD EPYC).", "DD-RSH-CAM single point, with a search for lower states, in our DFT code, 2 runs (54 atoms): 207 to 563 s each on 8 vCPUs (AMD EPYC, Intel Xeon).", "DD-RSH-CAM relaxation, with a search for lower states, in our DFT code, 9 runs (54 atoms): 143 to 1,130 s each on 8 vCPUs (AMD EPYC, Intel Xeon).", "DD-RSH-CAM band edges of the host in our DFT code (2 atoms): 8 s on 16 vCPUs (AMD EPYC).", "HSE06 single point of a reference in our DFT code, 2 runs (1 to 2 atoms): 13 to 15 s each on 8 vCPUs (AMD EPYC).", "r²SCAN single point, with a search for lower states, in our DFT code, 4 runs (54 atoms): 35 to 189 s each on 8 vCPUs (AMD EPYC, Intel Xeon).", "r²SCAN single point of a reference in our DFT code, 2 runs (1 to 2 atoms): 4 to 16 s each on 8 vCPUs (AMD EPYC, Intel Xeon).", "G₀W₀ of the host in our DFT code (2 atoms): 6 s on 16 vCPUs (AMD EPYC).", "G₀W₀ of a doped supercell in our DFT code (54 atoms): 93 s on 16 vCPUs (Intel Xeon)."]}